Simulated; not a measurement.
{"formula": "Ba5Bi3O11", "space_group": "Amm2", "property": "Bader charges", "method": {"name": "r²SCAN, with Bader's analysis of the density", "program": "our DFT code", "known_error": "In our tests on over 100 crystals, our DFT code's and VASP's mean charges of an element differed by 0.01 e in the median, and by about 0.3 e at most, in perchlorates, where our DFT code's match a calculation with all the electrons."}, "notes": ["Sites are numbered by element in the order of the structure's list, and are given only where an element's atoms differ by 0.05 e or more.", "A Bader charge is not an oxidation state: in a salt it's usually smaller, and in an alloy it also counts how the atoms share the space.", "Our own script averages the atoms' charges, and gives any maximum of the density on a bond between two like atoms of a non-metal or metalloid to those atoms.", "Electrons between the atoms, as in an electride, count as an atom's unless the density has a maximum there.", "The values leave out spin–orbit coupling.", "The remaining notes are on the crystal's structure and ground state.", "Without a U, r²SCAN can turn an insulating oxide or halide with moments into a metal.", "r²SCAN can give a metal moments that are too large, or that the real one lacks, and can choose the wrong order."], "caution": "The crystal's structure or ground state is in some doubt; see the notes after the results.", "structure": {"cell": {"a": 9.127, "b": 8.747, "c": 8.791}, "sites": [["Ba", "2a", 0, 0, 0], ["Ba", "8f", 0.2741, 0.2474, 0.2298], ["Bi", "2a", 0, 0, 0.5106], ["Bi", "2b", 0.5, 0, -0.0188], ["Bi", "2b", 0.5, 0, 0.4888], ["O", "2a", 0, 0, 0.2743], ["O", "2b", 0.5, 0, 0.2231], ["O", "2b", 0.5, 0, 0.7415], ["O", "4c", 0.25, 0, 0.5144], ["O", "4c", 0.2698, 0, -0.0279], ["O", "4d", 0, 0.2136, 0.6344], ["O", "4e", 0.5, 0.2415, -0.0107]], "relaxed_in": "r²SCAN", "starting_structure": "a calculated one from the Materials Project"}, "values": {"mean_charges_e": {"Ba": 1.57, "Bi": 2.16, "O": -1.31}, "charges_of_unlike_sites_e": {"Ba1": 1.52, "Ba2": 1.59, "Bi1": 2.0, "Bi2": 2.49, "Bi3": 1.99, "O1": -1.26, "O2": -1.31, "O3": -1.31, "O4": -1.32, "O5": -1.31, "O6": -1.3, "O7": -1.31}, "mean_basin_volumes_Å3": {"Ba": 25.6, "Bi": 15.7, "O": 16.0}}, "ground_state": {"method": "r²SCAN", "program": "our DFT code", "energy_above_hull_meV_per_atom": 75, "magnetic_order": "antiferromagnetic"}, "notes_on_the_results": {"notes": ["The remaining notes are on the crystal's structure and ground state.", "By the formula's charges, its Bi has a partly filled s shell, so in the real crystal those ions may split into two valences, and have no moments. In our tests the lowest forms of BaBiO₃, SrBiO₃ and BiO₂ had two Bi sites and no moments."]}, "run_times": {"this_property": ["Our DFT code, r²SCAN single point with Bader charges (38 atoms, 128 k-points, spin-polarised): 1.9 min on 16 vCPUs (AMD EPYC)."]}}